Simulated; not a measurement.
{"formula": "SrAg2InSn", "space_group": "Imm2", "property": "Bader charges", "method": {"name": "r²SCAN, with Bader's analysis of the density", "program": "our DFT code", "known_error": "In our tests on over 100 crystals, our DFT code's and VASP's mean charges of an element differed by 0.01 e in the median, and by about 0.3 e at most, in perchlorates, where our DFT code's match a calculation with all the electrons."}, "notes": ["Sites are numbered by element in the order of the structure's list, and are given only where an element's atoms differ by 0.05 e or more.", "A Bader charge is not an oxidation state: in a salt it's usually smaller, and in an alloy it also counts how the atoms share the space.", "Our own script averages the atoms' charges, and gives any maximum of the density on a bond between two like atoms of a non-metal or metalloid to those atoms.", "Electrons between the atoms, as in an electride, count as an atom's unless the density has a maximum there.", "The values leave out spin–orbit coupling."], "values": {"mean_charges_e": {"Sr": 1.42, "Ag": -0.47, "In": 0.06, "Sn": -0.55}, "charges_of_unlike_sites_e": {"Ag1": -0.59, "Ag2": -0.35}, "mean_basin_volumes_Å3": {"Sr": 21.1, "Ag": 25.3, "In": 25.5, "Sn": 31.0}}, "structure": {"cell": {"a": 4.547, "b": 4.708, "c": 11.974}, "sites": [["Sr", "2a", 0, 0, 0], ["Ag", "2a", 0, 0, 0.3836], ["Ag", "2b", 0, 0.5, 0.7395], ["In", "2b", 0, 0.5, 0.2609], ["Sn", "2a", 0, 0, 0.6102]], "relaxed_in": "r²SCAN", "starting_structure": "a calculated one from the Alexandria database"}, "ground_state": {"method": "r²SCAN", "program": "our DFT code", "energy_above_hull_meV_per_atom": 39, "magnetic_order": "none"}, "run_times": {"this_property": ["Our DFT code, r²SCAN single point with Bader charges (5 atoms, 864 k-points): 40 s on 4 vCPUs (AMD EPYC)."]}}